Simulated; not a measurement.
{"formula": "ZnInAlTeSe3", "space_group": "P1", "property": "electric field gradients and quadrupole couplings", "method": {"name": "r²SCAN+rVV10", "program": "dft", "known_error": "In our tests on 74 crystals, 83 quadrupole couplings of various elements lay typically 10% from the measured ones, and within 25% four times in five, though small ones can be far off."}, "notes": ["The gradients are for atoms at rest. Vzz is the tensor's principal value of largest size. A coupling is the size of eQVzz/h, for the isotope's tabulated quadrupole moment Q (Stone, IAEA, INDC(NDS)-0833, 2021). A site's number counts its element's sites in the structure's order.", "Spin–orbit coupling is left out, which can move the gradients at and beside In and Te. In our tests it moved some heavy elements' by next to nothing, and Bi's in Bi₂Se₃ by over half.", "The remaining notes are on the crystal's structure and ground state.", "The gap in r²SCAN+rVV10 is typically 20 to 30% too narrow, by our tests."], "caution": "Some of these results are doubtful; see the notes after them.", "structure": {"cell": {"a": 5.679, "b": 5.689, "c": 7, "alpha": 112.79, "beta": 113.14, "gamma": 90.7}, "sites": [["Zn", "1a", 0, 0, 0], ["In", "1a", 0.2275, 0.7398, 0.4872], ["Al", "1a", 0.4854, 0.516, 0.0021], ["Te", "1a", 0.6385, 0.1592, 0.73], ["Se", "1a", 0.1011, 0.6071, 0.7556], ["Se", "1a", 0.3877, 0.3604, 0.2429], ["Se", "1a", 0.8361, 0.891, 0.2421]], "relaxed_in": "r²SCAN+rVV10", "starting_structure": "a calculated one from the Open Quantum Materials Database"}, "values": {"sites": {"Zn": {"Vzz_1e21_V_per_m2": 0.89, "asymmetry": 0.6, "isotope": "67Zn", "quadrupole_coupling_size_MHz": 2.61, "highest_NQR_line_MHz": 0.739}, "In": {"Vzz_1e21_V_per_m2": -1.53, "asymmetry": 0.96, "isotope": "115In", "quadrupole_coupling_size_MHz": 28.5, "highest_NQR_line_MHz": 4.38}, "Al": {"Vzz_1e21_V_per_m2": 0.27, "asymmetry": 0.45, "Vzz_axis": "at 85° to its shortest bond (to Se)", "isotope": "27Al", "quadrupole_coupling_size_MHz": 0.943, "highest_NQR_line_MHz": 0.273}, "Te": {"Vzz_1e21_V_per_m2": -24.7, "asymmetry": 0.68}, "Se1": {"Vzz_1e21_V_per_m2": -16.4, "asymmetry": 0.65}, "Se2": {"Vzz_1e21_V_per_m2": -17.2, "asymmetry": 0.47}, "Se3": {"Vzz_1e21_V_per_m2": -17.2, "asymmetry": 0.45}}}, "ground_state": {"method": "r²SCAN+rVV10", "program": "dft", "energy_above_hull_meV_per_atom": 33, "magnetic_order": "none"}, "notes_on_the_results": {"notes": ["By Löwdin's projections, Al's p orbital along the axis of Vzz holds 0.59 electrons, and the two across it 0.56 each on average. These counts move charge from anions to cations, so they compare only between sites with like neighbours, and to about 0.03 electron. In our tests an imbalance of under 0.2 electron followed the gradient poorly.", "Where the asymmetry is near 1, Vzz's sign and axis say little."]}, "run_times": {"this_property": ["r²SCAN+rVV10 single point with electric field gradients (7 atoms, 240 k-points): 18 s on 16 vCPUs (AMD EPYC).", "r²SCAN+rVV10 single point (7 atoms, 240 k-points): 17 s on 16 vCPUs (AMD EPYC).", "Together these used 9.3 vCPU-minutes."]}}